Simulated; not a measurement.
{"formula": "Cu3TiO4", "space_group": "P2/m", "property": "infrared spectrum", "method": {"name": "r²SCAN+U (U = 1.4 eV on Ti), from the harmonic vibrations at Γ and the Born charges, with those charges from Berry phases, and with the electronic permittivity in HSE06", "program": "dft", "known_error": "In our tests of r²SCAN on 200 measured infrared and Raman lines of 41 crystals, half of the frequencies were within 1.6% and nine in ten within 7%, soft ones worst, but no intensity was compared with a measurement; none of those tests was on a magnet."}, "notes": ["By symmetry, the optical modes are 4Ag + 2Bg, seen in Raman spectra alone; and 5Au + 10Bu, seen in infrared spectra alone.", "Only a few kinds of bond are examined in naming a mode's motion, so it may also stretch others.", "The magnetic order has less symmetry than the atoms, and the modes are averaged over its domains, so any splitting that it causes is left out.", "The lines are at their harmonic, transverse frequencies. Stability away from Γ wasn't calculated. Intensities are areas, averaged over directions and for a mole of the formula as it's written. A relative one has the largest as 100, and is null where symmetry forbids the line. Brackets give the direction of the field that is absorbed. Only the main shares of the kinetic energy are given.", "The remaining notes are on the crystal's structure and ground state.", "r²SCAN binds monovalent Cu in oxides too weakly against divalent Cu and the metal, by about 0.1 eV for each Cu atom in our test against measurement. So it makes Cu₂O unstable against CuO and Cu, though the real one is stable.", "r²SCAN+U can choose the wrong magnetic order, or give one to a crystal that really has none."], "caution": "Some of these results are doubtful; see the notes after them.", "structure": {"cell": {"a": 5.469, "b": 2.961, "c": 5.986, "beta": 108.76}, "sites": [["Cu", "1a", 0, 0, 0], ["Cu", "1e", 0.5, 0.5, 0], ["Cu", "1f", 0, 0.5, 0.5], ["Ti", "1g", 0.5, 0, 0.5], ["O", "2m", 0.1144, 0, 0.3295], ["O", "2n", 0.449, 0.5, 0.69]], "relaxed_in": "r²SCAN+U (U = 1.4 eV on Ti)", "starting_structure": "a calculated one from the Alexandria database"}, "values": {"infrared_active_lines": 15, "strongest_line_cm-1": 280, "its_intensity_km_per_mol": 3308, "total_intensity_km_per_mol": 7341, "highest_polar_longitudinal_frequency_cm-1": 776, "lines": [{"frequency_cm-1": 19, "symmetry": "Bu (⊥ b)", "relative_intensity": 0, "raman_active": false, "kinetic_energy": "Cu 93%"}, {"frequency_cm-1": 81, "symmetry": "Au (∥ b)", "relative_intensity": 1, "raman_active": false, "kinetic_energy": "Cu 91%"}, {"frequency_cm-1": 103, "symmetry": "Bu (⊥ b)", "relative_intensity": 0, "raman_active": false, "kinetic_energy": "Cu 74%"}, {"frequency_cm-1": 124, "symmetry": "Au (∥ b)", "relative_intensity": 5, "raman_active": false, "kinetic_energy": "Cu 55%, Ti 41%"}, {"frequency_cm-1": 125, "symmetry": "Bu (⊥ b)", "relative_intensity": 3, "raman_active": false, "kinetic_energy": "Cu 78%, Ti 19%"}, {"frequency_cm-1": 146, "symmetry": "Au (∥ b)", "relative_intensity": 3, "raman_active": false, "kinetic_energy": "Cu 68%, Ti 25%"}, {"frequency_cm-1": 165, "symmetry": "Bu (⊥ b)", "relative_intensity": 3, "raman_active": false, "kinetic_energy": "Cu 71%, Ti 20%"}, {"frequency_cm-1": 244, "symmetry": "Bu (⊥ b)", "relative_intensity": 32, "raman_active": false, "kinetic_energy": "O 72%, Cu 21%"}, {"frequency_cm-1": 264, "symmetry": "Ag", "relative_intensity": null, "raman_active": true, "kinetic_energy": "O 100%"}, {"frequency_cm-1": 280, "symmetry": "Au (∥ b)", "relative_intensity": 100, "raman_active": false, "kinetic_energy": "O 79%"}, {"frequency_cm-1": 302, "symmetry": "Bg", "relative_intensity": null, "raman_active": true, "kinetic_energy": "O 100%", "motion": "stretches Cu–O"}, {"frequency_cm-1": 322, "symmetry": "Bu (⊥ b)", "relative_intensity": 8, "raman_active": false, "kinetic_energy": "Cu 62%, Ti 36%"}, {"frequency_cm-1": 394, "symmetry": "Bu (⊥ b)", "relative_intensity": 21, "raman_active": false, "kinetic_energy": "Ti 44%, O 30%, Cu 25%"}, {"frequency_cm-1": 423, "symmetry": "Bg", "relative_intensity": null, "raman_active": true, "kinetic_energy": "O 100%"}, {"frequency_cm-1": 433, "symmetry": "Bu (⊥ b)", "relative_intensity": 3, "raman_active": false, "kinetic_energy": "O 70%, Ti 16%"}, {"frequency_cm-1": 437, "symmetry": "Au (∥ b)", "relative_intensity": 2, "raman_active": false, "kinetic_energy": "O 84%, Cu 16%", "motion": "stretches Cu–O"}, {"frequency_cm-1": 469, "symmetry": "Ag", "relative_intensity": null, "raman_active": true, "kinetic_energy": "O 100%"}, {"frequency_cm-1": 560, "symmetry": "Ag", "relative_intensity": null, "raman_active": true, "kinetic_energy": "O 100%", "motion": "stretches Cu–O"}, {"frequency_cm-1": 575, "symmetry": "Bu (⊥ b)", "relative_intensity": 15, "raman_active": false, "kinetic_energy": "O 81%, Cu 17%", "motion": "stretches Cu–O"}, {"frequency_cm-1": 704, "symmetry": "Bu (⊥ b)", "relative_intensity": 25, "raman_active": false, "kinetic_energy": "O 77%, Cu 18%", "motion": "stretches Cu–O"}, {"frequency_cm-1": 783, "symmetry": "Ag", "relative_intensity": null, "raman_active": true, "kinetic_energy": "O 100%", "motion": "stretches Cu–O"}]}, "ground_state": {"method": "r²SCAN+U", "program": "dft", "energy_above_hull_meV_per_atom": 57, "magnetic_order": "antiferromagnetic"}, "notes_on_the_results": {"notes": ["The field's k-mesh was a little too coarse. So HSE06's response is corrected by half of the change that PBEsol+U shows from that mesh to a converged one, since HSE06's electronic permittivity changed by about that share in our tests. Uncorrected, the mean electronic permittivity is 5.90. In our tests HSE06's electronic permittivity was 5% below the measured one in MnO, and 7 to 25% below PBEsol+U's in four oxides.", "The Born charges, as means over directions and each element's atoms, are 1.16 for Cu, 6.06 for Ti and −2.38 for O. A line's dipole needn't follow from the mean Born charges, since their principal values run from 0.44 to 2.68 for Cu, from 4.25 to 7.85 for Ti and from −3.93 to −1.49 for O.", "The lowest vibration at Γ, at 19 cm⁻¹, is too near zero to tell whether the crystal would distort.", "The remaining notes are on the crystal's structure and ground state.", "Another structure of this formula, one from the Materials Project in space group Pnnm, lies 21 meV per atom below the crystal.", "In its magnetic order, a distortion shifts atoms by up to 0.04 Å, which is averaged out in the structure that is given.", "The crystal has moments on Cu, which has no U, and in our tests on such compounds the gap in r²SCAN+U was typically a third of HSE06's."]}, "run_times": {"this_property": ["r²SCAN+U finite-difference Γ-point phonons with their ground state (32 atoms, 120 k-points, spin-polarised): 4.4 h on 16 vCPUs (AMD EPYC).", "r²SCAN+U single point with Berry-phase polarisation, 49 runs (32 atoms, 150 k-points, spin-polarised): 8.0 to 16 min each on 16 vCPUs (AMD EPYC), summing to 9.4 h.", "HSE06 single point (32 atoms, 24 k-points, spin-polarised): 3.0 min on 16 vCPUs (AMD EPYC).", "HSE06 DFPT permittivity and Born charges with their ground state (32 atoms, 24 k-points, spin-polarised): 2.4 h on 32 vCPUs (Intel Xeon).", "PBEsol+U single point, 3 runs (32 atoms, spin-polarised): from 13 s (30 k-points) to 36 s (120 k-points) on 16 vCPUs (AMD EPYC), summing to 67 s.", "PBEsol+U search for the lowest filling of the orbitals (32 atoms, 8 k-points, spin-polarised, light settings): 96 s on 4 vCPUs (AMD EPYC).", "PBEsol+U single point with band energies, 3 runs (32 atoms, 120 k-points, spin-polarised): from 50 s (bands at 15 k-points) to 73 s (bands at 113 k-points) on 16 vCPUs (AMD EPYC), summing to 3.1 min.", "PBEsol+U DFPT permittivity and Born charges with their ground state (32 atoms, 24 k-points, spin-polarised): 11 min on 16 vCPUs (AMD EPYC).", "PBEsol+U DFPT permittivity and Born charges with their ground state (32 atoms, 60 k-points, 96-point k-mesh for the field's response in a reduced basis, spin-polarised): 14 min on 32 vCPUs (Intel Xeon).", "Together these used 311 vCPU-hours."]}}